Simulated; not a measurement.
{"formula": "VMnFeIr", "space_group": "F-43m", "property": "magnetic ground state among collinear orders", "method": {"name": "r²SCAN", "program": "dft", "known_error": "On metals of V to Ni other than oxides and halides in our tests, it told rightly whether a magnet has a net moment or is an antiferromagnet in 82 of 96, made strong magnets' net moments 14% too large on average, and gave moments to 13 of 22 that have no magnetic order. Its competing phases and elements may have used any of our builds. Put on one zero, their energies agreed within 0.13 meV per atom in nine of ten, but about one magnetic run in fifty ended in another state."}, "notes": ["The moments are spins alone, and a site's is that within a sphere whose radius is about 0.4 of its atom's shortest bond.", "The values with spin–orbit coupling rest on a further run, with no atom moved and the spins started along c. All the others leave it out.", "The polarisation is averaged over about 0.1 eV.", "Moments that are too large can reverse the polarisation's sign, as they do in iron.", "r²SCAN puts the magnetic metals Cr, Fe and Co too low in energy beside many of their compounds, so one that has been made can seem unstable, most of all where that element is among its competing phases.", "In our tests r²SCAN made most magnetic metals' net moments too large, a few by over half. A weak moment can be several times too large, and even a large one may not be real."], "caution": "Some of these results are doubtful; see the notes after them.", "values": {"magnetic_order": "ferrimagnetic", "kind_of_order_is_decided_in_this_method": true, "net_moment_μB_per_formula_unit": 4.99, "magnetisation_T": 1.11, "site_moments_μB": {"V": -0.83, "Mn": 3.47, "Fe": 2.26, "Ir": 0.34}, "spin_polarisation_at_fermi_level_percent": 4, "with_spin_orbit": {"sizes_of_spin_moments_μB": {"V": 0.8, "Mn": 3.46, "Fe": 2.27, "Ir": 0.33}, "net_spin_moment_μB_per_formula_unit": 5.01}, "without_it_on_the_same_k_points": {"sizes_of_spin_moments_μB": {"V": 0.83, "Mn": 3.47, "Fe": 2.26, "Ir": 0.35}, "net_spin_moment_μB_per_formula_unit": 4.99}, "list_of_orders": [{"order": "parallel spins on Mn and Fe with V opposed", "energy_meV_per_magnetic_atom": 0}, {"order": "spins opposed in 3/4 of the Fe–V pairs at 2.57 Å, 1/4 of the Fe–Mn pairs at 2.57 Å and 2/3 of the Mn–V pairs at 2.97 Å (0.3 μB on V)", "energy_meV_per_magnetic_atom": 31}, {"order": "spins opposed in all of the Fe–V pairs at 2.57 Å, 1/4 of the Fe–Mn pairs at 2.57 Å and 3/4 of the Mn–V pairs at 2.97 Å", "energy_meV_per_magnetic_atom": 36}, {"order": "Fe opposed to Mn (spins opposed in all of the Fe–V pairs at 2.57 Å, all of the Fe–Mn pairs at 2.57 Å and none of the Mn–V pairs at 2.97 Å)", "energy_meV_per_magnetic_atom": 113}]}, "structure": {"cell": {"a": 5.94}, "sites": [["V", "4a", 0, 0, 0], ["Mn", "4b", 0.5, 0.5, 0.5], ["Fe", "4c", 0.25, 0.25, 0.25], ["Ir", "4d", 0.75, 0.75, 0.75]], "relaxed_in": "r²SCAN", "starting_structure": "a calculated one from the Alexandria database"}, "ground_state": {"method": "r²SCAN", "program": "dft", "energy_above_hull_meV_per_atom": 94}, "notes_on_the_results": {"notes": ["By their coarse meshes of k-points, the list's energies can be several meV off.", "Spins are opposed in all of the Fe–V pairs at 2.57 Å and in all of the Mn–V pairs at 2.97 Å.", "This is the lowest state found from 15 collinear starts. The list's distances and energies, per V or Mn or Fe atom, are from rougher runs with fewer k-points, on the structure relaxed from parallel spins. With the two compared states relaxed and with the full k-points, the best other state of short period whose large spins aren't parallel (spins opposed in 1/4 of the Fe–Mn pairs at 2.57 Å) lies 28 meV per V or Mn or Fe atom higher. An order that turns over less often, as with two layers up and two down, or unevenly, as with one spin in four, lies closer to parallel spins, at +17.1 meV per V or Mn or Fe atom with the full k-points, but isn't counted as the best other state. The list leaves out further states, from +38 up."]}}